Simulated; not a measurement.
{"formula": "K2AcUSe4", "space_group": "P2/m", "property": "orbital make-up of the electronic states", "method": {"name": "r²SCAN+rVV10, with Löwdin's projections of the states", "program": "our DFT code", "known_error": "In our tests on 61 crystals, our DFT code and VASP agreed within 0.05 eV on a centre and 1 point on a share nine times in ten, but another choice of orbitals often changes a share by 10 to 60% of itself, and typically moves a centre by 0.1 eV, or by 0.3 for an early metal's d and 0.7 for a metal's p."}, "notes": ["Our DFT code projects the states on free atoms' orbitals, made orthogonal by Löwdin's method, and our own script averages over energy, so counts and shares are approximate.", "A shell's centre is the mean energy of the middle 80% of its filled states, over all its element's atoms, and its marks are the means around their 10% and 90% points. Its count includes its share of the bonds, so a formally empty shell has one too.", "Energies are from the valence-band top, and states are counted down to −12 eV, or −17 for K 3p, Ac 6d, U 6d and Se 4p. A shell may have gaps between its marks, so its centre is a mean and needn't be a level. Weight in a distant band can pull a mark far out, and the centre too.", "In reality the 5f states of U are much changed by spin–orbit coupling and by correlation, which are left out, so their figures are only a rough guide.", "The shares of the highest filled and the lowest empty state are means over any states that are degenerate with them. Those within 0.3 eV can differ, since a flatter band nearby can outweigh that state.", "The rest of the states lies in shells that aren't named, such as most elements' outer s, or in no orbital, as between the atoms. Most metals' empty p shells aren't projected on, so their neighbours' counts and shares take in part of that weight.", "The d shells of Ac and U are wide enough to take in part of the neighbours' states, so their weight in the filled states can be too high.", "The f shell of Ac is empty in the free atom, so its count is mixed in from other states, and its weight in the filled states depends much on the projection.", "These states are calculated without spin–orbit coupling, which would split Se 4p, and could mix or swap the make-up of the band edges.", "The remaining notes are on the crystal's structure and ground state.", "A partly filled 5f shell has several states in r²SCAN, and a calculation can end in one that is up to 0.1 eV per atom above the lowest, with another gap and another ranking of the magnetic orders.", "The ground state's moments on uranium are the spins alone, without the orbital moments that spin–orbit coupling brings. The real moments on uranium, and their order, may be quite different, or they may vanish.", "r²SCAN puts the filled 5f levels of uranium too high and the empty ones too low, so the real gap may be much wider than r²SCAN's.", "With spin–orbit coupling a gap in r²SCAN+rVV10 is usually too narrow, so it needn't be nearer the real one than the gap without.", "r²SCAN+rVV10 can choose the wrong magnetic order, or give one to a crystal that really has none."], "caution": "The crystal's structure or ground state is in some doubt; see the notes after the results.", "structure": {"cell": {"a": 7.68, "b": 4.424, "c": 7.998, "beta": 108.62}, "sites": [["K", "1a", 0, 0, 0], ["K", "1e", 0.5, 0.5, 0], ["Ac", "1f", 0, 0.5, 0.5], ["U", "1g", 0.5, 0, 0.5], ["Se", "2m", 0.2519, 0, 0.7211], ["Se", "2n", 0.2725, 0.5, 0.2851]], "relaxed_in": "r²SCAN+rVV10", "starting_structure": "a calculated one from the Alexandria database"}, "values": {"filled_shells": {"K 3p": {"electrons_per_atom": 6.0, "centre_eV": -15.03, "lower_mark_eV": -15.2, "upper_mark_eV": -14.8}, "Ac 6d": {"electrons_per_atom": 1.8, "centre_eV": null, "lower_mark_eV": null, "upper_mark_eV": -2.7}, "Ac 5f": {"electrons_per_atom": 0.4, "centre_eV": -3.1, "lower_mark_eV": -4.2, "upper_mark_eV": -2.3}, "U 6d": {"electrons_per_atom": 1.9, "centre_eV": null, "lower_mark_eV": null, "upper_mark_eV": -3.0}, "U 5f": {"electrons_per_atom": 3.1, "centre_eV": -0.56, "lower_mark_eV": -2.3, "upper_mark_eV": -0.2}, "Se 4p": {"electrons_per_atom": 4.8, "centre_eV": -3.36, "lower_mark_eV": -4.4, "upper_mark_eV": -2.6}}, "shares_within_0.3_eV_of_the_valence_band_top_percent": {"U 5f": 85, "Se 4p": 8, "Ac 6d": 2, "U 6d": 2, "Ac 5f": 1, "the rest": 2}, "shares_within_0.3_eV_of_the_conduction_band_bottom_percent": {"U 6d": 42, "Ac 6d": 30, "Se 4p": 9, "U 5f": 5, "Ac 5f": 1, "the rest": 13}, "shares_of_the_highest_filled_state_percent": {"U 5f": 84, "Se 4p": 14, "Ac 5f": 1, "the rest": 1}, "shares_of_the_lowest_empty_state_percent": {"U 6d": 47, "Ac 6d": 32, "Se 4p": 9, "the rest": 12}, "other_spins_edge_below_the_valence_band_top_eV": 2.37, "other_spins_edge_above_the_conduction_band_bottom_eV": 0.29, "top_and_bottom_have_opposite_spins": false}, "ground_state": {"method": "r²SCAN+rVV10", "program": "our DFT code", "energy_above_hull_meV_per_atom": 13, "magnetic_order": "ferromagnetic", "kind_of_order_is_decided_in_this_method": false}, "notes_on_the_results": {"notes": ["Part of Ac 6d lies far down, among the s bands, which pull its lower mark down to −13.4 eV, and can pull its centre too, which comes out at −4.82 eV, so neither is given as a value.", "Part of U 6d lies far down, among the s bands, which pull its lower mark down to −13.3 eV, and can pull its centre too, which comes out at −4.78 eV, so neither is given as a value.", "The highest energy at which K 3p holds most of the states is −14.77 eV, and the next band begins 0.85 eV above that.", "The remaining notes are on the crystal's structure and ground state.", "The magnetic order is undecided, since the states that were compared may fill their orbitals differently.", "The gap depends on the magnetic order: on the k-points of the final runs in r²SCAN+rVV10, an order with opposed spins at +5.1 meV per U has a gap about 0.4 eV wider than the given order's."]}, "run_times": {"this_property": ["Our DFT code, r²SCAN+rVV10 single point with density of states (8 atoms, 112 k-points, 832-point k-mesh for the density of states, spin-polarised): 2.2 min on 16 vCPUs (Intel Xeon)."]}}